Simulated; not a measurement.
{"formula": "La5V2O12", "space_group": "C2", "property": "effective masses", "method": {"name": "r²SCAN+U without spin–orbit coupling or phonons, as the bare bands' conductivity masses, averaged over each edge's carriers at 300 K", "program": "The DFT code and BoltzTraP2 26.3.1"}, "notes": ["A carrier's mass is the harmonic mean over directions.", "The distance to the next band is the least at one k-point, among the states within 0.1 eV of the edge.", "A density-of-states mass is that of one band with both spins which would hold as many carriers.", "The moments are held in their order, which a real crystal may have lost at 300 K. Another order, even of nearly the same energy, can halve or double a heavy mass.", "Values are capped at 50 mₑ. A heavier mass is only rough, and the interpolation's noise can make it far too light.", "These masses can depend strongly on the U, and with the same U two codes differed by a quarter in one of our tests. Real carriers in such a crystal may hop as small polarons, which are left out.", "Coordinates of k are in the reciprocal axes of the conventional cell.", "The remaining notes are on the crystal's structure and ground state.", "r²SCAN+U can choose the wrong magnetic order, or give one to a crystal that really has none.", "A U can give moments to a compound with one d electron that really has none, as it does the metal SrVO₃, and VO₂, whose ions really pair.", "With a U, an order of the d orbitals can distort a crystal far more than it really does."], "caution": "Some of these results are doubtful; see the notes after them.", "values": {"electron_mass_mₑ": 15, "electron_masses_by_direction_mₑ": {"along b": 7.5, "along a": 23, "normal to the ab plane": "over 50"}, "electron_density_of_states_mass_mₑ": 8.1, "effective_density_of_conduction_states_at_300_K_per_cm3": 5.8e+20, "conduction_bottom_at": "zone-boundary point k = (1, 0, −0.5)", "distance_to_the_next_conduction_band_of_its_spin_eV": 0.01, "distance_to_the_conduction_bottom_of_the_other_spin_eV": 0.07, "hole_mass_mₑ": 5.9, "hole_masses_by_direction_mₑ": {"along b": 3.5, "along c": 4.4, "normal to the bc plane": "over 50"}, "hole_density_of_states_mass_mₑ": 5.0, "effective_density_of_valence_states_at_300_K_per_cm3": 2.8e+20, "valence_top_at": "zone-boundary point k = (0.5, 0.5, −0.5)", "distance_to_the_next_valence_band_of_its_spin_eV": 1.19, "distance_to_the_valence_top_of_the_other_spin_eV": 1.26}, "structure": {"cell": {"a": 12.693, "b": 6.089, "c": 7.764, "beta": 107.44}, "sites": [["La", "2a", 0, 0, 0], ["La", "4c", 0.1879, 0.4974, 0.8554], ["La", "4c", 0.1917, 0.4995, 0.3353], ["V", "2b", 0, 0.2006, 0.5], ["V", "2b", 0, 0.7274, 0.5], ["O", "4c", 0.0013, 0.5022, 0.3333], ["O", "4c", 0.0015, 0.0182, 0.672], ["O", "4c", 0.1501, 0.2599, 0.5726], ["O", "4c", 0.1507, 0.7478, 0.573], ["O", "4c", 0.1552, 0.7502, 0.0808], ["O", "4c", 0.1557, 0.2483, 0.0816]], "relaxed_in": "r²SCAN+U (U = 1 eV on V)", "starting_structure": "a calculated one from the Alexandria database"}, "ground_state": {"method": "r²SCAN+U", "program": "dft", "energy_above_hull_meV_per_atom": 26, "magnetic_order": "ferromagnetic", "kind_of_order_is_decided_in_this_method": false}, "notes_on_the_results": {"notes": ["Electrons, whose edge lies at the zone-boundary point k = (1, 0, −0.5): 7.54 mₑ along b, 22.7 along a and 52 normal to the ab plane, with a harmonic mean of 15.3. Their density-of-states mass, that of one band with both spins which would hold as many carriers as all their valleys do, is 8.12 mₑ. At the edge's own wavevector, the next band of its spin lies 0.06 eV higher. Among the states within 0.1 eV of the edge, that vertical distance falls to about 0.01 eV. The other spin's edge lies about 0.07 eV higher.", "Holes, whose edge lies at the zone-boundary point k = (0.5, 0.5, −0.5): 3.52 mₑ along b, 4.39 along c and 1900 normal to the bc plane, with a harmonic mean of 5.85. Their density-of-states mass, that of one band with both spins which would hold as many carriers as all their valleys do, is 5.03 mₑ. At the edge's own wavevector, the next band of its spin lies 1.25 eV lower. Among the states within 0.1 eV of the edge, that vertical distance falls to about 1.19 eV. The other spin's edge lies about 1.26 eV lower.", "The gap of these bands, 1.47 eV, is well under HSE06's, 2.88, but HSE06 can overstate the gaps of such compounds, so either may be the nearer.", "The remaining notes are on the crystal's structure and ground state.", "The crystal's relaxation began in space group C2/m with 19 atoms in the primitive cell, and didn't keep that symmetry.", "The magnetic order is undecided, since the lowest states are too close to rank with confidence.", "The gap depends on the order: in r²SCAN+U and on the same k-points, another state, with opposed spins and no net moment, has a gap that is 0.06 eV wider."], "on_the_method": {"known_error": "We have no test on magnets or on bands as narrow as its electrons' and holes', whose masses depend strongly on the functional and the U, and whose real carriers often hop as small polarons."}}, "run_times": {"this_property": ["r²SCAN+U single point with band energies, 5 runs (19 atoms, 144 k-points, spin-polarised): from 36 s (bands at 1 k-point) to 3.6 min (bands at 320 k-points) on 16 vCPUs, summing to 9.7 min.", "BoltzTraP2, band interpolation and Boltzmann transport (19 atoms, 9 bands, 206 irreducible k-points): 5 s on 4 vCPUs (AMD EPYC).", "Together these used 2.6 vCPU-hours."]}}